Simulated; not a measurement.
{"formula": "Gd3YO6", "space_group": "Cmc2_1", "property": "refractive index and optical absorption", "method": {"name": "r²SCAN by independent particles, moved to HSE06's gap, without excitons, local fields, phonons or spin–orbit coupling", "program": "dft", "known_error": "We have no test on magnets, and in our tests on 54 other crystals with direct gaps over 1.2 eV, it missed the refractive index measured below the gap by 3% on average."}, "notes": ["In a magnet one shift for all transitions is crude, and those within an ion's own shell, which colour many such crystals, are missing. r²SCAN misplaces the f levels of Gd, so the transitions from or to them are unreliable.", "Coordinates of k are in the reciprocal axes of the conventional cell.", "The remaining notes are on the crystal's structure and ground state.", "The gap in r²SCAN is typically 20 to 30% too narrow, by our tests.", "r²SCAN can choose the wrong magnetic order, or give one to a crystal that really has none."], "caution": "The crystal's structure or ground state is in some doubt; see the notes after the results.", "values": {"refractive_index_at_long_wavelengths": 2.0, "electronic_permittivity": 3.98, "refractive_index_at_589_nm": 2.03, "refractive_index_at_589_nm_by_polarisation": {"along a": 2.02, "along b": 2.02, "along c": 2.06}, "birefringence_at_long_wavelengths": 0.039, "birefringence_at_589_nm": 0.041, "abbe_number": 41, "onset_of_direct_absorption_at_1_per_μm_eV": 5.6, "onset_above_band_gap_eV": 0.3, "onset_of_direct_absorption_at_10_per_μm_eV": 5.96, "direct_absorption_at_589_nm_per_μm": 0, "efficiency_of_an_ideal_solar_cell_0.5_μm_thick_by_direct_absorption_percent": 0.0}, "structure": {"cell": {"a": 9.054, "b": 11.255, "c": 5.751}, "sites": [["Gd", "4a", 0, 0.1023, 0], ["Gd", "8b", 0.2008, 0.3876, 0.0547], ["Y", "4a", 0, 0.3372, 0.567], ["O", "4a", 0, 0.2774, 0.2086], ["O", "4a", 0, 0.484, 0.8416], ["O", "8b", 0.1609, 0.2411, 0.7661], ["O", "8b", 0.162, 0.0173, 0.273]], "relaxed_in": "r²SCAN", "starting_structure": "a calculated one from the Alexandria database"}, "ground_state": {"method": "r²SCAN", "program": "dft", "energy_above_hull_meV_per_atom": 82, "magnetic_order": "antiferromagnetic", "kind_of_order_is_decided_in_this_method": false}, "notes_on_the_results": {"notes": ["Every transition is moved up by 1.20 eV, which makes the least direct gap 5.49 eV, as in HSE06. The band gap in HSE06 is 5.31 eV, and without phonons nothing is absorbed between the two.", "The transition across r²SCAN's least direct gap, at the zone-boundary point k = (0, 1, 0), is weak: its Kane energy 2|p|²/m is 0.01 eV, as a mean over polarisations (0.00 along a, 0.01 along b and 0.02 along c). The first transition at that point whose mean Kane energy is 1 eV or more lies 2.19 eV higher.", "The polarisations' onsets lie close together: their spread, from where one reaches 1 per μm to where all do, is 0.02 eV.", "Up to 12 eV, the mean ε₂, smoothed, has a peak of 5.7 at 10.3 eV.", "The onsets share the error of HSE06's gap. In our tests on crystals other than halides to which it gave 4 to 6 eV, HSE06 missed 14 measured band gaps by 0.4 eV on average, nearly always too narrow, and 28 edges of absorption by as much, either way.", "The remaining notes are on the crystal's structure and ground state.", "Another structure of this formula, one from the Materials Project in space group R-3, lies 67 meV per atom below the crystal.", "The magnetic order is undecided, since the lowest states are too close to rank with confidence."]}, "run_times": {"this_property": ["HSE06 single point with band energies (20 atoms, 16 k-points, bands at 1 k-point, spin-polarised): 90 s on 16 vCPUs (AMD EPYC).", "r²SCAN single point with independent-particle optics, 2 runs (20 atoms, 128 k-points, spin-polarised): 3.8 min (1 k-point for the optics, 118 empty bands) and 31 min (144 empty bands) on 16 vCPUs (AMD EPYC).", "Together these used 9.6 vCPU-hours."]}}